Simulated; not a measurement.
{"property": "hyperfine couplings of a paramagnetic defect, as ESR and ENDOR would see them", "host": "β-Si₃N₄", "formula": "Si3N4", "defect": "Bi on a site of Si", "symbol": "Bi_Si", "charge": -2, "spin_S": "1/2", "method": "Every coupling is calculated by DFT, and not measured, in the plane-wave PAW program VASP 6.6.1 (a patched build), with the tensors as in Szász, Hornos, Marsman and Gali (Phys. Rev. B 88, 075202). Each is under its method's name: the screened hybrid HSE06; DD-PBE0, an unscreened hybrid with a share of 1/ε∞ = 0.248 of exact exchange (with ε∞ from r²SCAN in our DFT code); the meta-GGA r²SCAN; or the GGA PBEsol. With less exact exchange a trapped carrier tends to spread further. The cell has 168 sites, on r²SCAN's lattice from our DFT code, with the Γ point alone, a cutoff of 400 eV and the PAW files Bi_d, N and Si_GW. The starting structure and the spin came from an earlier search over sites, shapes and spins, in r²SCAN and HSE06 in our DFT code. HSE06 relaxed it at that spin, aiming at forces under 0.05 eV/Å. Each method was then made self-consistent at that one structure and spin, from HSE06's orbitals. The contact term includes VASP's perturbative term for the core's polarisation at N, which VASP finds with a GGA's potential in every method. It leaves out the frozen core's polarisation at Bi and Si. No quadrupole coupling is given for Bi, as the field gradient there depends too much on the PAW file or on spin–orbit coupling. The calculation is scalar-relativistic, with no spin–orbit coupling, and so has no g shift and no orbital term. It has no vibrations either. Nuclear spins, moments and abundances are from EasySpin's table, after Stone (IAEA INDC(NDS)-0658 and 0650).", "lab_check": "For nuclei other than transition-metal guests' own, the method passed its check against 73 measured couplings of 45 centres: HSE06's median error in a coupling's size was 7%, with 65 within 30%. DD-PBE0's was 7%, r²SCAN's 10% and PBEsol's 19%. HSE06's median error in 16 measured quadrupole couplings' sizes was 8%, and 58 of 71 centres had the point group of their source's model. Signs weren't checked, and many of the measured values were read from abstracts or from others' tables. Another 8 measured centres have no finished calculation.", "known_error": "In tests in HSE06 on a few centres, the largest coupling of the atom with the most spin changed by up to 7% in a cell twice as large (5 centres, in SiC, AlN, Si₃N₄ and HfO₂), by up to 3% with a higher cutoff and finer grids (9 centres), and by under 1% when relaxed further (10). In the first two of those tests, weaker couplings changed by up to 11% and 6%. All of those were at the Γ point. For five more centres in smaller cells of InGaZnO₄, In₂O₃ and ZnO, three of them at a mean-value point, the higher cutoff and finer grids changed none by over 4%. In narrower gaps the spin reaches further, and the errors are larger: for Se⁺ in Si, in PBEsol, 512 sites on a mesh changed the nearest Si's coupling by about 20%, and a weaker one by over a factor of two. Each PAW file was tested on a few small radicals or free ions, against all-electron X2C in PySCF in the same functional, with the coupling's operator by our own code. Each isotope below has VASP's error in a for the worst test with s-like spin, and for the worst with pure p or d spin, whose a comes from polarisation alone, where there was such a test. Those errors are percentages of the all-electron HSE06 value, and a positive one lies on the side away from zero. With p or d spin, much of r²SCAN's and PBEsol's difference from HSE06 in a is this error in the core's treatment, so b and the atoms' spins compare the functionals more fairly. The field gradients weren't tested in that way. Quadrupole couplings of B, Zn, Ga, Ge and In may be somewhat off. Searching 47 defects again, with three times the random moves, found a state that was over 0.1 eV lower at 5 of their 154 stable charges (3%), all in oxides.", "definitions": "Couplings are for H = S·A·I, with the state's whole spin S, and include the sign of the isotope's magnetic moment. The isotropic part a is the contact term. The axial part b is half of the dipolar principal value of largest size, so an axial tensor has a + 2b along its axis and a − b across it. At g = 2, 28.0 MHz splits a line by 1 mT. Vzz is the electric field gradient's principal value of largest size, and η is |Vxx − Vyy|/|Vzz|. In the methods other than HSE06, b and Vzz are from the principal values whose axes lie nearest to HSE06's. An atom's spin is the net spin, in electrons, of all the space that is nearer to it than to any other atom, so a vacancy's is shared among its neighbours. The parts by angular momentum are those within its PAW sphere, which misses much of a diffuse orbital and can take in some of a neighbour's. Places are in Å from the defect's middle. They and the axes are in the Cartesian frame of the primitive cell below. A small v is a vacancy.", "structure_in_HSE06": {"in_words": "One Bi lies between the sites, with 4 N at 2.17 to 2.55 Å. A 4-fold site of Si is empty, 2.00 Å from the Bi.", "atoms_as_element_x_y_z_spin": ["Bi -0.91 0.43 0.00 0.49", "N 2.37 -1.54 0.00 0.00", "N 0.90 0.67 1.54 0.10", "N 0.90 0.67 -1.54 0.10", "N -0.59 -1.72 0.00 0.02"]}, "spin_on_all_atoms_by_element": {"HSE06": {"Bi": 0.49, "N": 0.42, "Si": 0.09}, "DD-PBE0": {"Bi": 0.49, "N": 0.42, "Si": 0.09}, "r²SCAN": {"Bi": 0.49, "N": 0.42, "Si": 0.09}, "PBEsol": {"Bi": 0.45, "N": 0.43, "Si": 0.11}}, "isotopes": {"²⁰⁹Bi": {"I": "9/2", "γ/2π_MHz/T": 6.962, "Q_barn": -0.516, "natural_abundance_percent": 100.0, "tests_on_radicals": {"with s-like spin": {"all_electron_a_in_HSE06_MHz": 4787, "VASP's_error_percent": {"HSE06": 11, "r²SCAN": 16, "PBEsol": 15}}, "with pure p spin": {"all_electron_a_in_HSE06_MHz": -1416, "VASP's_error_percent": {"HSE06": 11, "r²SCAN": 11, "PBEsol": 9}}, "VASP's_error_in_b_in_HSE06_percent": 3}}, "¹⁴N": {"I": "1", "γ/2π_MHz/T": 3.078, "Q_barn": 0.02044, "natural_abundance_percent": 99.632, "tests_on_radicals": {"with s-like spin": {"all_electron_a_in_HSE06_MHz": 127, "VASP's_error_percent": {"HSE06": 2, "r²SCAN": 13, "PBEsol": 5}}, "with pure p spin": {"all_electron_a_in_HSE06_MHz": 26.2, "VASP's_error_percent": {"HSE06": 6, "r²SCAN": 67, "PBEsol": 22}}, "VASP's_error_in_b_in_HSE06_percent": 3}}, "²⁹Si": {"I": "1/2", "γ/2π_MHz/T": -8.465, "natural_abundance_percent": 4.6832, "tests_on_radicals": {"with s-like spin": {"all_electron_a_in_HSE06_MHz": -416, "VASP's_error_percent": {"HSE06": 1, "r²SCAN": -5, "PBEsol": 2}}, "with pure p spin": {"all_electron_a_in_HSE06_MHz": -145, "VASP's_error_percent": {"HSE06": 3, "r²SCAN": -15, "PBEsol": 8}}, "VASP's_error_in_b_in_HSE06_percent": -1}}}, "about_the_shells": "No symmetry was imposed on the runs. The approximate point group has those of the crystal's operations that keep the nearby atoms within 0.07 Å (0.2 Å in a flexible network, if its bonds match), and the main spins and their couplings within 15%, in HSE06 or on a mesh if one was run. Spins and tensors are averaged over it, since the supercell and its k-point often have less symmetry than the defect. Where they split like nuclei by more than that, the group found is too low. A shell is the nuclei of one element that lie about as far from the defect's middle and whose principal values match within about 5% of the largest, by symmetry or by chance. Its values are their mean, and its place, neighbours and axis are those of one of them. Only the defect's own atoms, those with the most spin and the most strongly coupled are given, and none that lies nearly as close to the defect's image in the next cell. The values are for one frozen structure, whose spin can be gathered on fewer atoms than ESR finds. A real centre that hops or tunnels between like distortions shows their average, and one on another of the host's sites may differ.", "approximate_point_group": "Cs", "shells": [{"nucleus": "²⁰⁹Bi", "count": 1, "role": "the defect's own and the one with the most spin in HSE06", "place_Å": "-0.91 0.43 0.00", "neighbours": "4 N at 2.17 to 2.55 Å", "spin_on_each_atom": {"HSE06": 0.493, "DD-PBE0": 0.492, "r²SCAN": 0.491, "PBEsol": 0.454}, "spin_in_its_sphere_in_HSE06": {"s": -0.001, "p": 0.322, "d": 0.013}, "isotropic_a_MHz": {"HSE06": -1552, "DD-PBE0": -1504, "r²SCAN": -1891, "PBEsol": -1152}, "axial_b_MHz": {"HSE06": 682, "DD-PBE0": 681, "r²SCAN": 689, "PBEsol": 619}, "principal_values_in_HSE06_MHz": [-2260, -2207, -188], "axis_of_b_in_HSE06": "0.00 0.00 1.00"}, {"nucleus": "¹⁴N", "count": 2, "place_Å": "0.90 0.67 1.54", "from_the_nearest_atom_with_the_most_spin_Å": 2.39, "neighbours": "2 Si at 1.66 to 1.67 Å and 1 Bi at 2.39 Å", "spin_on_each_atom": {"HSE06": 0.097, "DD-PBE0": 0.097, "r²SCAN": 0.099, "PBEsol": 0.094}, "spin_in_its_sphere_in_HSE06": {"s": 0.009, "p": 0.054}, "isotropic_a_MHz": {"HSE06": 27.1, "DD-PBE0": 27.1, "r²SCAN": 29.4, "PBEsol": 24.9}, "core's_part_of_a_in_HSE06_MHz": -3.79, "axial_b_MHz": {"HSE06": 4.28, "DD-PBE0": 4.3, "r²SCAN": 4.45, "PBEsol": 3.93}, "principal_values_in_HSE06_MHz": [35.7, 22.9, 22.8], "axis_of_b_in_HSE06": "0.95 0.10 0.29", "quadrupole_coupling_eQVzz/h_MHz": {"HSE06": -1.92, "DD-PBE0": -1.92, "r²SCAN": -1.88, "PBEsol": -1.81}, "η_in_HSE06": 0.41}, {"nucleus": "²⁹Si", "count": 2, "place_Å": "-1.32 -2.06 -1.46", "from_the_nearest_atom_with_the_most_spin_Å": 2.92, "neighbours": "4 N at 1.67 to 1.77 Å", "spin_on_each_atom": {"HSE06": 0.022, "DD-PBE0": 0.022, "r²SCAN": 0.02, "PBEsol": 0.023}, "spin_in_its_sphere_in_HSE06": {"s": 0.001, "p": 0.001, "d": 0.004}, "isotropic_a_MHz": {"HSE06": -10.8, "DD-PBE0": -10.7, "r²SCAN": -11.5, "PBEsol": -12.6}, "axial_b_MHz": {"HSE06": -0.74, "DD-PBE0": -0.74, "r²SCAN": -0.71, "PBEsol": -0.93}, "principal_values_in_HSE06_MHz": [-12.2, -10.3, -9.69], "axis_of_b_in_HSE06": "-0.23 0.93 -0.28"}, {"nucleus": "¹⁴N", "count": 2, "place_Å": "-2.94 -1.33 -1.46", "from_the_nearest_atom_with_the_most_spin_Å": 3.06, "neighbours": "3 Si at 1.73 to 1.77 Å", "spin_on_each_atom": {"HSE06": 0.037, "DD-PBE0": 0.037, "r²SCAN": 0.037, "PBEsol": 0.037}, "spin_in_its_sphere_in_HSE06": {"s": 0.002, "p": 0.014}, "isotropic_a_MHz": {"HSE06": 6.26, "DD-PBE0": 6.27, "r²SCAN": 7.05, "PBEsol": 5.88}, "core's_part_of_a_in_HSE06_MHz": -1.03, "axial_b_MHz": {"HSE06": 1.21, "DD-PBE0": 1.22, "r²SCAN": 1.33, "PBEsol": 1.17}, "principal_values_in_HSE06_MHz": [8.67, 5.06, 5.04], "axis_of_b_in_HSE06": "0.67 0.73 0.12", "quadrupole_coupling_eQVzz/h_MHz": {"HSE06": -2.27, "DD-PBE0": -2.28, "r²SCAN": -2.24, "PBEsol": -2.09}, "η_in_HSE06": 0.19}, {"nucleus": "¹⁴N", "count": 2, "place_Å": "-2.52 2.91 1.44", "from_the_nearest_atom_with_the_most_spin_Å": 3.3, "neighbours": "3 Si at 1.74 to 1.75 Å", "spin_on_each_atom": {"HSE06": 0.025, "DD-PBE0": 0.025, "r²SCAN": 0.025, "PBEsol": 0.025}, "spin_in_its_sphere_in_HSE06": {"s": 0.001, "p": 0.008}, "isotropic_a_MHz": {"HSE06": 4.06, "DD-PBE0": 4.06, "r²SCAN": 4.58, "PBEsol": 4.14}, "core's_part_of_a_in_HSE06_MHz": -0.58, "axial_b_MHz": {"HSE06": 0.71, "DD-PBE0": 0.72, "r²SCAN": 0.81, "PBEsol": 0.71}, "principal_values_in_HSE06_MHz": [5.48, 3.36, 3.32], "axis_of_b_in_HSE06": "-0.49 0.87 0.08", "quadrupole_coupling_eQVzz/h_MHz": {"HSE06": -2.4, "DD-PBE0": -2.4, "r²SCAN": -2.36, "PBEsol": -2.22}, "η_in_HSE06": 0.05}, {"nucleus": "²⁹Si", "count": 2, "place_Å": "2.52 4.69 1.46", "from_the_nearest_atom_with_the_most_spin_Å": 5.66, "neighbours": "4 N at 1.71 to 1.74 Å", "spin_on_each_atom": {"HSE06": 0.001, "DD-PBE0": 0.001, "r²SCAN": 0.001, "PBEsol": 0.001}, "isotropic_a_MHz": {"HSE06": -3.42, "DD-PBE0": -3.36, "r²SCAN": -4.0, "PBEsol": -5.01}, "axial_b_MHz": {"HSE06": -0.18, "DD-PBE0": -0.18, "r²SCAN": -0.2, "PBEsol": -0.21}, "principal_values_in_HSE06_MHz": [-3.78, -3.27, -3.21], "axis_of_b_in_HSE06": "0.21 0.96 0.18"}, {"nucleus": "²⁹Si", "count": 2, "place_Å": "0.90 -0.39 -2.83", "from_the_nearest_atom_with_the_most_spin_Å": 3.46, "neighbours": "4 N at 1.67 to 1.78 Å", "spin_on_each_atom": {"HSE06": 0.006, "DD-PBE0": 0.006, "r²SCAN": 0.006, "PBEsol": 0.008}, "spin_in_its_sphere_in_HSE06": {"p": 0.002, "d": 0.001}, "isotropic_a_MHz": {"HSE06": 1.71, "DD-PBE0": 1.72, "r²SCAN": 1.17, "PBEsol": 0.65}, "axial_b_MHz": {"HSE06": -1.19, "DD-PBE0": -1.19, "r²SCAN": -1.25, "PBEsol": -1.35}, "principal_values_in_HSE06_MHz": [3.24, 2.55, -0.67], "axis_of_b_in_HSE06": "0.91 0.37 -0.16"}, {"nucleus": "¹⁴N", "count": 1, "place_Å": "-0.59 -1.72 0.00", "from_the_nearest_atom_with_the_most_spin_Å": 2.17, "neighbours": "2 Si at 1.67 Å and 1 Bi at 2.17 Å", "spin_on_each_atom": {"HSE06": 0.015, "DD-PBE0": 0.015, "r²SCAN": 0.015, "PBEsol": 0.019}, "isotropic_a_MHz": {"HSE06": -1.3, "DD-PBE0": -1.28, "r²SCAN": -0.39, "PBEsol": -1.15}, "core's_part_of_a_in_HSE06_MHz": -0.06, "axial_b_MHz": {"HSE06": 1.19, "DD-PBE0": 1.18, "r²SCAN": 1.2, "PBEsol": 1.08}, "principal_values_in_HSE06_MHz": [-3.1, -1.87, 1.07], "axis_of_b_in_HSE06": "0.00 0.00 1.00", "quadrupole_coupling_eQVzz/h_MHz": {"HSE06": -1.51, "DD-PBE0": -1.51, "r²SCAN": -1.48, "PBEsol": -1.38}, "η_in_HSE06": 0.0}], "agreement_between_methods": {"about": "Each is against HSE06. The overlap is 1 − Σ|s − s′|/Σ(|s| + |s′|) over all atoms, and is 1 where their spins are the same. The counts and the mean are over the shells above that have a principal value of 5 MHz or more in HSE06, and the mean is of the changes' sizes, in the principal value whose axis lies nearest to that of HSE06's largest. DD-PBE0 has nearly HSE06's share of exact exchange in this host, so their agreement is little test.", "DD-PBE0": {"overlap_of_the_atoms'_spins": 1.0, "shells_with_the_same_sign_of_a": "5 of 5", "same_strongest_shell": true, "mean_change_in_the_largest_principal_value_percent": 1}, "r²SCAN": {"overlap_of_the_atoms'_spins": 0.99, "shells_with_the_same_sign_of_a": "5 of 5", "same_strongest_shell": true, "mean_change_in_the_largest_principal_value_percent": 11}, "PBEsol": {"overlap_of_the_atoms'_spins": 0.95, "shells_with_the_same_sign_of_a": "5 of 5", "same_strongest_shell": true, "mean_change_in_the_largest_principal_value_percent": 11}}, "host_crystal": {"space_group": "P6_3/m", "primitive_cell_Å": ["0.0000 0.0000 -2.9061", "3.8027 -6.5865 0.0000", "-7.6055 0.0000 0.0000"], "supercell_matrix": [[0, 2, 1], [0, 1, -1], [-4, -1, 0]], "nearest_image_Å": 13.2}, "run_times": ["a rough start in PBEsol or PBEsol+U, an HSE06 relaxation, and the couplings in HSE06 and then in the three other methods, in VASP (168 atoms): 2,573 s on 16 vCPUs (AMD EPYC)."]}